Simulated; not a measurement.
{"formula": "ScIr2Sn2", "space_group": "Pmmn", "property": "plasma frequency and Fermi velocity", "method": {"name": "r²SCAN", "program": "The DFT code and BoltzTraP2 26.3.1", "known_error": "In our tests on 28 metals, its plasma frequencies missed the measured ones by 13% in the median and were mostly too high, most of all in the magnets Fe and FeSn, at 1.7 and 2.6 times the measured."}, "notes": ["BoltzTraP2 interpolated the bands from 1265 irreducible k-points. The sums over the Fermi surface are at 300 K, without spin–orbit coupling. The plasma frequency is Drude's, unscreened. All electrons are taken to have one mean free path λ, which isn't calculated. Correlations that make electrons heavier are left out."], "values": {"plasma_frequency_eV": 3.83, "rms_fermi_velocity_1e5_m_per_s": 6.41, "resistivity_times_mean_free_path_1e-16_ohm_m2": 23.1, "lowest_plasma_frequency_eV": 2.78, "highest_plasma_frequency_eV": 4.46, "resistivity_times_mean_free_path_along_best_axis_1e-16_ohm_m2": 17.2, "resistivity_times_mean_free_path_along_worst_axis_1e-16_ohm_m2": 47.4}, "structure": {"origin_choice": 2, "cell": {"a": 4.353, "b": 4.493, "c": 9.871}, "sites": [["Sc", "2a", 0.25, 0.25, 0.1755], ["Ir", "2b", 0.25, 0.75, 0.3348], ["Ir", "2b", 0.25, 0.75, 0.9969], ["Sn", "2a", 0.25, 0.25, 0.4929], ["Sn", "2a", 0.25, 0.25, 0.827]], "relaxed_in": "r²SCAN", "starting_structure": "a calculated one from the Alexandria database"}, "ground_state": {"method": "r²SCAN", "program": "dft", "energy_above_hull_meV_per_atom": 24, "magnetic_order": "none"}, "notes_on_the_results": {"notes": ["The plasma frequency is 4.46 eV along b, 4.04 along a and 2.78 along c, with a root mean square of 3.83. On their own k-mesh, these sums have 0.26 states per eV and atom at the Fermi level.", "The resistivity times λ is 17.2 × 10⁻¹⁶ Ω m² along b, 19.9 along a and 47.4 along c, with a harmonic mean of 23.1."]}, "run_times": {"this_property": ["r²SCAN single point with band energies, 7 runs (10 atoms, 252 k-points): from 10 s (bands at 82 k-points) to 25 s (bands at 1,265 k-points) on 16 vCPUs (AMD EPYC), summing to 2.1 min.", "BoltzTraP2, band interpolation and Boltzmann transport, 4 runs (10 atoms): from 4 s (6 bands, 82 irreducible k-points) to 10 s (5 bands, 1,265 irreducible k-points) on 4 vCPUs (Intel Xeon), summing to 23 s.", "Together these used 36 vCPU-minutes."]}}